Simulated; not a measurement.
{"fragment": "CHOH", "formula": "CH2O", "face": "θ-CuAl₂(001)", "about": "Part of a network of reactions for the thermal atomic layer deposition of CuAl2 on itself. The slab was cut from the crystal at rev-vdW-DF2's lattice (a = 6.044, c = 4.870 Å), and is 7.1 Å thick, with its lowest 55% of atoms held and Al outermost. In rev-vdW-DF2 it had the lowest surface energy of 29 endings of 9 low-index faces that aren't polar, each in its smallest cell, at chemical potentials midway between those of the film's equilibria with its two neighbouring solids. In rev-vdW-DF2's tests of this slab with Cl, CO and an adatom, a finer k-mesh than the energies' moved an energy of adsorption by up to 0.07 eV (5.8%), a wider cell (where the site was the same) by 0.02 eV (1.8%), and more held layers by 0.10 eV (8.0%), where the percentages are of those energies' mean size. The film is taken to be this form of the crystal, though it may grow in another, or be amorphous.", "method": "Plane-wave PAW DFT. rev-vdW-DF2 made the structures and vibrations, from starts that learned potentials proposed, and r²SCAN+rVV10, optB88-vdW and RPBE are single points on those structures. optB88-vdW is close kin to rev-vdW-DF2, so their agreement shows little, and RPBE has no dispersion, so it binds large fragments too weakly. A star marks what is adsorbed. Each fragment is alone in its cell on a clean face, where a film that grows is crowded and rough. Energies are electronic, with no zero-point energy unless they say so. The slab is Al64Cu24, with its lowest 48 atoms held, in a cell of 1.46 nm² by 22.5 Å, with a dipole correction. Its k-mesh is 3×3 for structures and 3×3 for energies, which are extrapolated from a Gaussian smearing of 0.2 eV. Each energy had a search for lower electronic states. rev-vdW-DF2's also tested for a magnet, and the other methods have spin only where it found one. Free molecules and solids were relaxed in rev-vdW-DF2 too, in cells and meshes of their own, and each method has one cutoff for them and the slab. Atoms count as bonded within 1.22 times the sum of their covalent radii plus 0.1 Å, and hollows of different stacking aren't told apart. Wavenumbers are with the slab held still, so by the reduced mass the stretch of a bond to one of its atoms is too low, by up to about half where that atom is much the lighter.", "search": "The learned potential PET-MAD relaxed 40 starts, which were made by docking it at random sites. It then tried 16 changes to the lowest. Another learned potential relaxed 96 more starts. DFT relaxed 2 of the proposed structures.", "known_errors": ["Against 9 binding energies of H, O and small molecules on Ru, Rh and Ir, derived from measurements, the mean absolute error was 0.33 eV (29% of the mean size) in rev-vdW-DF2, 0.49 (43%) in r²SCAN+rVV10, 0.33 (29%) in optB88-vdW and 0.29 (25%) in RPBE. In rev-vdW-DF2, all of them were too strong. RPBE's error is mostly that of NH₃ and two alkanes, which it binds too weakly or not at all. In rev-vdW-DF2, 7 differences between them of over 0.2 eV (0.61 on average) were 25% off, and 100% had the right sign. So rev-vdW-DF2 missed our pass mark (0.2 eV and 25%, with differences under 50% off and 85% right in sign). Trends between faces are barely tested. No measured case had a halogen, a precursor or a large ligand, or was on Mo or a compound.", "A random 75 early fragments were searched again, about three times as hard and from another seed. In rev-vdW-DF2 that found a state over 0.1 eV lower (3% of a mean formation energy) in 6 of them, by at most 0.8 eV. The larger ones among them had had about 50 to 65 starts on PET-MAD, where later ones have 112."], "formation_energy_eV": {"reaction": "CH4(g) + H2O(g) → CHOH* + 2 H2(g)", "rev-vdW-DF2": 0.9, "r²SCAN+rVV10": 0.87, "optB88-vdW": 0.8, "RPBE": 1.53, "range": "0.73 eV, 71% of their mean size (0.10 eV without RPBE)", "signs": "agree"}, "in_rev-vdW-DF2": {"bonded": "C to 2 Al; O to 1 Al", "bonds_to_the_slab_Å": {"C1–Al(s)": [2.02, 2.03], "O3–Al(s)": [1.97]}, "own_bonds_Å": {"C1–H2": 1.1, "C1–O3": 1.53, "O3–H4": 0.98}, "bader_charge_e": -1.55, "bader_charges_e": {"C1": -0.96, "H2": 0.03, "O3": -1.19, "H4": 0.56}, "work_function_eV": {"clean": 4.06, "with_it": 3.81}, "largest_move_of_a_slab_atom_Å": 0.25, "poses_and_their_eV_above_it_on_the_structures_mesh": [["C to 2 Al; O to 1 Al", 0.0], ["C to 2 Al; O to 1 Al", 0.4]], "structure_Å": "C1 0.00 0.00 1.37; H2 -0.45 0.36 2.31; O3 1.03 -1.06 1.76; H4 1.73 -0.64 2.30; Al(s) -1.28 -0.83 0.04; Al(s) 0.82 1.31 0.07; Al(s) 1.78 -1.88 0.14"}, "run_times": ["a search for a fragment's poses with the learned potential PET-MAD (92 atoms): 133 s on 16 vCPUs (AMD EPYC).", "relaxations with a learned potential, and not DFT (92 atoms): 13 s on one shared H100.", "rev-vdW-DF2 relaxation of a slab, 3 runs (88 to 92 atoms): 45 to 165 s each on 16 vCPUs (AMD EPYC).", "rev-vdW-DF2 single point on a slab, with a search for lower electronic states, 3 runs (88 to 92 atoms): 23 to 277 s each on 16 vCPUs (AMD EPYC).", "r²SCAN+rVV10 single point on a slab, with a search for lower electronic states, 2 runs (88 to 92 atoms): 96 to 184 s each on 16 vCPUs (AMD EPYC).", "optB88-vdW single point on a slab, with a search for lower electronic states, 2 runs (88 to 92 atoms): 29 to 53 s each on 16 vCPUs (AMD EPYC).", "RPBE single point on a slab, with a search for lower electronic states, 2 runs (88 to 92 atoms): 28 to 46 s each on 16 vCPUs (AMD EPYC).", "rev-vdW-DF2 force constants of an adsorbate by finite differences in the DFT code (92 atoms): 685 s on 16 vCPUs (AMD EPYC)."]}